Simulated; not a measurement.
{"formula": "Mg2Ga2SeS4", "space_group": "P-3m1", "property": "point defect", "of": {"defect": "Fe on Mg's site"}, "method": {"name": "HSE06 supercell at one k-point, with the atoms held where r²SCAN+rVV10 left them after a search in PBEsol, and corrected for its size", "program": "VASP 6.6.1, with our DFT code for the band gap and the permittivities, and pydefect 0.10.1 for the correction", "known_error": "Twelve levels of V to Ni in five semiconductors, none an oxide or halide, lay 0.2 eV too near the valence band on average and up to 0.75."}, "notes": ["Charges from +2 to −2 were calculated, in a supercell of 63 atoms whose images lie 9.9 Å apart. There, at one mean-value k-point, away from Γ, VASP relaxed 25 defect structures with PBEsol, and then, with r²SCAN+rVV10, the best at each charge that the defect held. A relaxation stops, often at its first step in the second functional, once it is predicted to gain under 4 meV more in the first or 8 meV in the second, and that gain is counted. One that runs out of steps may have up to 50 meV left. The size correction (after Kumagai and Oba) uses a static permittivity of 7.3 to 10.8 by axis.", "Where Fe has a partly filled d or f shell, its levels are less sure, since its structures and spins come from semilocal functionals, and a hybrid too can misplace such a shell.", "An electron that might trap itself beside it wasn't sought. Only the nearest neighbours are listed, so longer bonds may be left out."], "caution": "The crystal's structure or ground state is in some doubt; see the notes after the results.", "structure": {"cell": {"a": 3.734, "c": 15.343}, "sites": [["Mg", "2d", "1/3", "2/3", 0.1056], ["Ga", "2d", "1/3", "2/3", 0.6661], ["Se", "1a", 0, 0, 0], ["S", "2d", "1/3", "2/3", 0.3971], ["S", "2d", "1/3", "2/3", 0.8084]], "relaxed_in": "r²SCAN+rVV10", "starting_structure": "a calculated one, made by putting other elements into a structure from the Materials Project or the Crystallography Open Database and relaxing it with the learned potential PET-OMat"}, "values": {"host_band_gap_eV": 1.34, "stable_charges": [1, 0], "transition_levels": [{"charges": "+1/0", "above_valence_band_eV": 0.28, "below_conduction_band_eV": 1.06}]}, "ground_state": {"method": "r²SCAN+rVV10", "program": "our DFT code", "energy_above_hull_meV_per_atom": 42, "magnetic_order": "none"}, "notes_on_the_results": {"notes": ["VASP then ran HSE06 on three of the defect's structures and on the perfect cell, with the atoms held. Those are the states that were stable in r²SCAN or might become so, with any other spin that lay lowest in PBEsol but that neither of the two could hold, and the hybrid hasn't tested any other charge. The valence-band top is the perfect cell's highest level, moved by r²SCAN's step from its k-point to the true top, and the gap of 1.3 eV is HSE06's by our DFT code.", "As the Fermi level rises through the gap, the defect's charge goes from +1 to 0. (+1/0) lies 0.28 eV above the valence-band top and 1.06 eV below the conduction-band bottom. No negative state was found to be stable in the gap.", "Counting from the valence-band top, the study from r²SCAN+rVV10's energies, in the same gap, has (+1/0) at 0.60 eV.", "At a charge of 0, with four unpaired electrons and 94% of the atoms' spin on one Fe, it has 3 S at 2.42 to 2.46 Å and 3 Se at 2.67 to 2.70 Å, where Mg had 3 S at 2.53 Å and 3 Se at 2.70 Å. At a charge of +1, with five unpaired electrons and 86% of the atoms' spin on one Fe, it has 3 S at 2.50 to 2.54 Å and 3 Se at 2.51 to 2.57 Å, where Mg had 3 S at 2.53 Å and 3 Se at 2.70 Å.", "The remaining notes are on the crystal's structure and ground state.", "At its size, the gap in r²SCAN+rVV10 is typically 20 to 40% too narrow, by our tests, and can be under half the real one."]}, "run_times": {"this_property": ["Our DFT code, r²SCAN single point (9 atoms, 72 k-points): 4 s on 4 vCPUs (Intel Xeon 6975P-C).", "Our DFT code, r²SCAN single point (9 atoms, 300 k-points): 3 s on 16 vCPUs (AMD EPYC).", "Our DFT code, r²SCAN single point with band energies, 3 runs (9 atoms, 144 k-points): from 10 s (bands at 4 k-points) to 38 s (bands at 95 k-points) on 4 vCPUs, summing to 61 s.", "Our DFT code, HSE06 single point (9 atoms, 98 k-points): 23 s on 16 vCPUs (Intel Xeon).", "Our DFT code, r²SCAN DFPT Γ-point phonons, permittivity and Born charges with their ground state (9 atoms, 144 k-points, 432-point k-mesh for the density and further k-points of its own for the field's response): 3.1 min on 4 vCPUs (Intel Xeon 6975P-C).", "pydefect, finite-size charge corrections, 28 runs: 2 to 4 s each on 4 vCPUs, summing to 61 s.", "Its runs, timed or not, include those on the perfect crystal, and the semilocal search for the defect's structures."]}}